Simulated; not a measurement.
{"formula": "Cs6Po2Se", "space_group": "Immm", "property": "orbital make-up of the electronic states", "method": {"name": "r²SCAN+rVV10, with Löwdin's projections of the states", "program": "our DFT code", "known_error": "In our tests on 61 crystals, our DFT code and VASP agreed within 0.05 eV on a centre and 1 point on a share nine times in ten, but another choice of orbitals often changes a share by 10 to 60% of itself, and typically moves a centre by 0.1 eV, or by 0.3 for an early metal's d and 0.7 for a metal's p."}, "notes": ["Our DFT code projects the states on free atoms' orbitals, made orthogonal by Löwdin's method, and our own script averages over energy, so counts and shares are approximate.", "A shell's centre is the mean energy of the middle 80% of its filled states, over all its element's atoms, and its marks are the means around their 10% and 90% points. Its count includes its share of the bonds, so a formally empty shell has one too.", "Energies are from the valence-band top, and states are counted down to −17 eV. A shell may have gaps between its marks, so its centre is a mean and needn't be a level. Weight in a distant band can pull a mark far out, and the centre too.", "The shares of the highest filled and the lowest empty state are means over any states that are degenerate with them. Those within 0.3 eV can differ, since a flatter band nearby can outweigh that state.", "The empty d shell of Cs isn't projected on, so the other atoms' shares take in part of that weight.", "These states are calculated without spin–orbit coupling, which would split Cs 5p, Po 6p and Se 4p.", "The remaining notes are on the crystal's structure and ground state.", "Nearly all the compounds of Po from which the hull is built are copies of like elements' compounds, so a missing competing phase is likelier than usual.", "Without spin–orbit coupling, the gap in r²SCAN+rVV10 of a compound of Pb, Bi or Po can be far wider than the real one, as it is in PbTe and Bi₂Te₃.", "With spin–orbit coupling a gap in r²SCAN+rVV10 is usually too narrow, so it needn't be nearer the real one than the gap without."], "caution": "Some of these results are doubtful; see the notes after them.", "values": {"filled_shells": {"Cs 5p": {"electrons_per_atom": 6.0, "centre_eV": -8.66, "lower_mark_eV": -9.0, "upper_mark_eV": -8.4}, "Po 6p": {"electrons_per_atom": 5.3, "centre_eV": -0.27, "lower_mark_eV": -0.6, "upper_mark_eV": -0.1}, "Se 4p": {"electrons_per_atom": 5.4, "centre_eV": -0.42, "lower_mark_eV": -0.6, "upper_mark_eV": -0.2}}, "shares_within_0.3_eV_of_the_valence_band_top_percent": {"Po 6p": 75, "Se 4p": 17, "the rest": 8}, "shares_within_0.3_eV_of_the_conduction_band_bottom_percent": {"Po 6p": 3, "Se 4p": 1, "the rest": 96}, "shares_of_the_highest_filled_state_percent": {"Po 6p": 78, "Se 4p": 17, "the rest": 5}, "shares_of_the_lowest_empty_state_percent": {"the rest": 100}}, "structure": {"cell": {"a": 6.201, "b": 8.855, "c": 18.624}, "sites": [["Cs", "4g", 0, 0.2704, 0], ["Cs", "8l", 0, 0.2387, 0.3408], ["Po", "4i", 0, 0, 0.1643], ["Se", "2c", 0.5, 0.5, 0]], "relaxed_in": "r²SCAN+rVV10", "starting_structure": "a guess, made by putting other elements into another crystal's structure, with its cell estimated from like compounds, by learned potentials and a fit to DFT's volumes"}, "ground_state": {"method": "r²SCAN+rVV10", "program": "our DFT code", "energy_above_hull_meV_per_atom": 30, "magnetic_order": "none"}, "notes_on_the_results": {"notes": ["The highest energy at which Cs 5p holds most of the states is −8.33 eV, and the next band begins 7.55 eV above that.", "The rest of the states lies in shells that aren't named, such as most elements' outer s, or in no orbital, as between the atoms. At the conduction-band bottom it is so large that the named shells are a poor description. Most metals' empty p shells aren't projected on, so their neighbours' counts and shares take in part of that weight."]}, "run_times": {"this_property": ["Our DFT code, r²SCAN+rVV10 single point with density of states (9 atoms, 5×5×5 k-mesh, 10×10×10 k-mesh for the density of states): 1.7 min on 16 vCPUs (Intel Xeon)."]}}